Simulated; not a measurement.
{"formula": "BaMgS2", "space_group": "P4/nmm", "property": "Bader charges", "method": {"name": "r²SCAN+rVV10, with Bader's analysis of the density", "program": "our DFT code", "known_error": "In our tests on over 100 crystals, our DFT code's and VASP's mean charges of an element differed by 0.01 e in the median, and by about 0.3 e at most, in perchlorates, where our DFT code's match a calculation with all the electrons."}, "notes": ["Sites are numbered by element in the order of the structure's list, and are given only where an element's atoms differ by 0.05 e or more.", "A Bader charge is not an oxidation state: in a salt it's usually smaller, and in an alloy it also counts how the atoms share the space.", "Our own script averages the atoms' charges, and gives any maximum of the density on a bond between two like atoms of a non-metal or metalloid to those atoms.", "The remaining notes are on the crystal's structure and ground state.", "The gap in r²SCAN+rVV10 is typically 20 to 30% too narrow, by our tests."], "structure": {"origin_choice": 2, "cell": {"a": 4.725, "c": 9.09}, "sites": [["Ba", "2c", 0.25, 0.25, 0.31], ["Mg", "2c", 0.25, 0.25, 0.9104], ["S", "2a", 0.75, 0.25, 0], ["S", "2c", 0.25, 0.25, 0.6463]], "relaxed_in": "r²SCAN+rVV10", "starting_structure": "a calculated one from the Open Quantum Materials Database"}, "values": {"mean_charges_e": {"Ba": 1.51, "Mg": 1.68, "S": -1.59}, "charges_of_unlike_sites_e": {"S1": -1.66, "S2": -1.53}, "mean_basin_volumes_Å3": {"Ba": 27.9, "Mg": 5.6, "S": 34.0}}, "ground_state": {"method": "r²SCAN+rVV10", "program": "our DFT code", "energy_above_hull_meV_per_atom": 54, "magnetic_order": "none"}, "notes_on_the_results": {"notes": ["The remaining notes are on the crystal's structure and ground state.", "Another structure of this formula, one from OQMD in space group Pmmn, lies 36 meV per atom below the crystal."]}, "run_times": {"this_property": ["Our DFT code, r²SCAN+rVV10 single point with Bader charges (8 atoms, 192 k-points): 16 s on 4 vCPUs (Intel Xeon)."]}}